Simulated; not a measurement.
{"formula": "C4H4BrN2O3Rb", "space_group": "P2_1/c", "property": "relaxed structure and formation energy", "method": {"name": "r²SCAN+rVV10", "program": "dft", "known_error": "On molecular and organic crystals with hydrogen in our tests, none with a Hubbard U, it put 14 formation energies 0.1 eV per atom below their measured enthalpies, and made volumes 5% too small, on average. Its competing phases and elements may have used any of our builds. Put on one zero, their energies agreed within 0.13 meV per atom in nine of ten, but about one magnetic run in fifty ended in another state."}, "notes": ["The hull is built from a list of measured and predicted phases of these elements, in the same method. Most of those were relaxed by a learned potential and then loosely by DFT, which in a few left the potential's cell as it was.", "The formation energy leaves out zero-point energy, which matters with so much hydrogen, and in our tests those of compounds rich in N–H bonds lay 0.06 to 0.19 eV per atom below their measured enthalpies.", "An organic compound can lie far above the hull and still keep, since its bonds change only over high barriers.", "The groups are judged by their atoms' distances, and leave out bonds to metals.", "A label such as C1 counts that element's sites, in the structure's order.", "Our list of phases has no other structure of this formula, so none was compared.", "The gap in r²SCAN+rVV10 is typically 20 to 30% too narrow, by our tests."], "structure": {"cell": {"a": 8.805, "b": 8.785, "c": 13.134, "beta": 130.74}, "sites": [["Rb", "4e", 0.1536, 0.1094, 0.3722], ["C", "4e", 0.2254, 0.6398, 0.6629], ["C", "4e", 0.3313, 0.5108, 0.5541], ["C", "4e", 0.34, 0.7231, 0.1792], ["C", "4e", 0.3979, 0.7174, 0.0946], ["O", "4e", 0.1326, 0.634, 0.7023], ["O", "4e", 0.3535, 0.1094, 0.0171], ["O", "4e", 0.4578, 0.6022, 0.0789], ["N", "4e", 0.2416, 0.5138, 0.6084], ["N", "4e", 0.3923, 0.6466, 0.5407], ["H", "4e", 0.1892, 0.0897, 0.1125], ["H", "4e", 0.2645, 0.6179, 0.1681], ["H", "4e", 0.4826, 0.7282, 0.2837], ["H", "4e", 0.4675, 0.6395, 0.5054], ["Br", "4e", 0.1207, 0.1736, 0.6366]], "relaxed_in": "r²SCAN+rVV10", "before_relaxation": {"source": "a measured one from the Crystallography Open Database", "space_group": "P2_1/c", "cell": {"a": 8.984, "b": 8.756, "c": 13.312, "beta": 129.43}, "sites": [["Rb", "4e", 0.1565, 0.1108, 0.3755], ["C", "4e", 0.2312, 0.6451, 0.6659], ["C", "4e", 0.3285, 0.5127, 0.5546], ["C", "4e", 0.3311, 0.7181, 0.1715], ["C", "4e", 0.3945, 0.7157, 0.094], ["O", "4e", 0.1448, 0.6406, 0.7073], ["O", "4e", 0.3514, 0.1066, 0.0193], ["O", "4e", 0.4546, 0.5986, 0.0792], ["N", "4e", 0.2462, 0.5185, 0.6124], ["N", "4e", 0.391, 0.6474, 0.5417], ["H", "4e", 0.205, 0.066, 0.109], ["H", "4e", 0.2464, 0.6313, 0.1454], ["H", "4e", 0.4436, 0.702, 0.2617], ["H", "4e", 0.463, 0.645, 0.533], ["Br", "4e", 0.1244, 0.1731, 0.6423]]}}, "values": {"formation_energy_eV_per_atom": -0.788, "energy_above_hull_meV_per_atom": 83, "cohesive_energy_eV_per_atom": 4.83, "band_gap_eV": 3.54, "gap_is_direct": true, "least_direct_gap_eV": 3.54, "density_g_per_cm3": 2.53, "volume_Å3_per_atom": 12.83, "magnetic_order": "none", "covalent_groups_of_non_metals_per_formula_unit": {"C4H4N2O3": 1}, "dimensions_of_bonding": 3, "is_polar": false, "nearest_neighbours_Å": {"N–H": 1.03, "C–H": 1.09, "C–O": 1.22, "H–Br": 2.24, "Rb–O": 2.91}, "neighbours": {"Rb": "5 O at 2.91 to 3.04 Å and 3 Br (1 at 3.42, 1 at 3.48 and 1 at 3.71 Å)", "C1 and C4": "1 O at 1.22 Å, 1 N at 1.37 Å and 1 C at 1.49 Å", "C2": "1 O at 1.23 Å and 2 N at 1.37 Å", "C3": "2 H at 1.09 and 1.10 Å (107° apart) and 2 C at 1.49 Å (C–C–C 117°)", "O1 and O3": "1 C at 1.22 Å and 2 Rb at 2.92 to 3.04 Å", "O2": "1 C at 1.23 Å and 1 Rb at 2.91 Å", "N1 and N2": "1 H at 1.03 to 1.04 Å and 2 C at 1.37 Å (C–N–C 125°)", "H1": "1 N at 1.04 Å, facing 1 Br at 2.24 Å (N–H···Br 172°)", "H2 and H3": "1 C at 1.09 to 1.10 Å", "H4": "1 N at 1.03 Å, facing 1 O at 1.80 Å (N–H···O 166°)", "Br": "1 H at 2.24 Å (bonded to another atom) and 3 Rb (1 at 3.42, 1 at 3.48 and 1 at 3.71 Å)"}, "shortest_distances_of_other_pairs_Å": {"Rb–C": 3.63, "Rb–N": 3.99}, "lowest_mixture_of_other_formulas": [{"formula": "C3H3O3N3", "space_group": "C2/c", "share_of_atoms": 0.4, "formation_energy_eV_per_atom": -0.711, "structure_is_from": "the Materials Project"}, {"formula": "NH4HCO3", "space_group": "Pccn", "share_of_atoms": 0.333, "formation_energy_eV_per_atom": -0.965, "structure_is_from": "the Materials Project"}, {"formula": "RbBr", "space_group": "Pm-3m", "share_of_atoms": 0.133, "formation_energy_eV_per_atom": -1.985, "structure_is_from": "the Materials Project"}, {"formula": "C", "share_of_atoms": 0.133}], "energy_above_that_mixture_meV_per_atom": 83}, "measured": ["Measured at an unlisted temperature: a = 8.984 Å, b = 8.756 Å, c = 13.312 Å and β = 129.43° (Braga et al., Chemical communications (Cambridge, England), 2010; COD 7112885). The relaxed volume is 4.8% smaller. In the measured cell, the relaxed fractional coordinates put every atom but H within 0.11 Å of its measured place, and every H within 0.40 Å. A measured place of H is often rough, above all where it was found with X-rays, which hardly see H and put it too near the atom that it is bonded to. One C atom's nearest C in the measured crystal lies at 1.46 Å, and in the relaxed one those two lie 1.50 Å apart. Either the calculation or the measurement may be at fault, since published coordinates are often much less sure than the cell.", "Measured: volume 13.48 Å³/atom (293 K, diffraction)."], "notes_on_the_results": {"notes": ["DFT reaches this structure both by itself and after a learned potential has taken the relaxation's first steps. No distortion of lower symmetry was looked for, except any that an order of spins or orbitals brings, so the crystal may be unstable against one.", "The formation energy is relative to bcc Rb, graphite, O₂ molecules, N₂ molecules, H₂ molecules and solid Br₂.", "The RbBr in the mixture lies 3 meV per atom below its usual form, which is in space group Fm-3m (COD 9009737).", "The relaxed crystal is itself among the listed phases, and the Materials Project or the COD lists a sample in its space group.", "No moments survive from a start with parallel spins.", "The band gap is direct, at the zone-boundary point k = (0.5, 0, 0). The conduction bands are as low at Γ, to within 0.01 eV. Here k is in the reciprocal axes of the conventional cell."]}, "run_times": {"relaxation_and_ground_state": ["The learned potential PET-MAD, first guess at the structure, which DFT may not use (60 atoms): 24 s on 4 vCPUs (AMD EPYC).", "r²SCAN+rVV10 single point, 3 runs (60 atoms): from 14 s (12 k-points, spin-polarised) to 19 s (54 k-points) on 16 vCPUs (AMD EPYC), summing to 47 s.", "r²SCAN+rVV10 relaxation, 2 runs (60 atoms, 9 steps): 22 s (8 k-points) and 28 s (12 k-points) on 16 vCPUs (AMD EPYC).", "r²SCAN+rVV10 single point with band energies, 2 runs (60 atoms, 16 k-points): 18 s (bands at 30 k-points) and 36 s (bands at 63 k-points) on 16 vCPUs (AMD EPYC).", "Together these used 42 vCPU-minutes."]}}